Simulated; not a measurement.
{"formula": "Y3TaO7", "space_group": "C222_1", "property": "point defect", "of": {"defect": "Ti on Ta's site"}, "method": {"name": "HSE06 supercell at one k-point, with the atoms held where r²SCAN left them after a search in PBEsol, and corrected for its size", "program": "VASP 6.6.1, with our DFT code for the band gap and the permittivities, and pydefect 0.10.1 for the correction", "known_error": "Only two deep acceptors' levels were checked, which were 0.06 and 0.13 eV deeper than measured; it binds localised holes less deeply than our study in r²SCAN, by up to 2 eV in the widest gaps."}, "notes": ["Charges from +3 to −2 were calculated, in a supercell of 66 atoms whose images lie 9.8 Å apart. There, at one mean-value k-point, away from Γ, VASP relaxed 14 defect structures with PBEsol, and then, with r²SCAN, the best at each charge that the defect held. A relaxation stops, often at its first step in the second functional, once it is predicted to gain under 4 meV more in the first or 8 meV in the second, and that gain is counted. One that runs out of steps may have up to 50 meV left. The size correction (after Kumagai and Oba) uses a static permittivity of 22 to 24 by axis.", "Where Ti has a partly filled d or f shell, its levels are less sure, since its structures and spins are r²SCAN's, and a hybrid too can misplace such a shell.", "This Ti has no valence electron left to give once the defect's charge is −1, so at +1 the further holes are on the host's atoms, some of which may have formed a new bond. Only the nearest neighbours are listed, so longer bonds may be left out.", "The remaining notes are on the crystal's structure and ground state.", "In a wide-gap oxide of Ti, V, Nb, Ta, Mo or W, the gap in r²SCAN is typically 0 to 15% below the measured edge of absorption, by our tests."], "caution": "Some of these results are doubtful; see the notes after them.", "values": {"host_band_gap_eV": 5.15, "stable_charges": [1, -1, -2], "transition_levels": [{"charges": "+1/-1", "above_valence_band_eV": 1.02, "below_conduction_band_eV": 4.13}, {"charges": "-1/-2", "above_valence_band_eV": 4.0, "below_conduction_band_eV": 1.14}]}, "structure": {"cell": {"a": 7.505, "b": 10.491, "c": 7.432}, "sites": [["Y", "4a", -0.0324, 0, 0], ["Y", "8c", 0.2328, 0.2675, 0.2579], ["Ta", "4a", 0.4982, 0, 0], ["O", "4b", 0, 0.1396, 0.25], ["O", "4b", 0, 0.433, 0.25], ["O", "4b", 0, 0.8712, 0.25], ["O", "8c", 0.1804, 0.3717, 0.5425], ["O", "8c", 0.2046, 0.3772, 0.9755]], "relaxed_in": "r²SCAN", "starting_structure": "a measured one from the Crystallography Open Database"}, "ground_state": {"method": "r²SCAN", "program": "our DFT code", "energy_above_hull_meV_per_atom": 0, "magnetic_order": "none"}, "notes_on_the_results": {"notes": ["VASP then ran HSE06 on five of the defect's structures and on the perfect cell, with the atoms held. Those are the states that were stable in r²SCAN or might become so, and the hybrid hasn't tested any other charge. The valence-band top is the perfect cell's highest level, moved by r²SCAN's step from its k-point to the true top, and the gap of 5.1 eV is HSE06's by our DFT code. These values leave out spin–orbit coupling, which narrows the ground state's gap by 0.07 eV.", "As the Fermi level rises through the gap, the defect's charge goes from +1 to −1, then −2. (+1/−1) lies 1.02 eV above the valence-band top and 4.13 eV below the conduction-band bottom. It takes more than one electron at once (negative U), and there the charge 0 lies 0.28 eV higher. (−1/−2) lies 4.00 eV above the valence-band top and 1.14 eV below the conduction-band bottom.", "Counting from the valence-band top, the study from r²SCAN's energies, in the same gap, has (+1/0) unsettled at 0.88 eV; (0/−1) at 0.95 eV; (−1/−2) at 4.31 eV. That study's energy at a charge of 0 isn't plain r²SCAN's, whose self-interaction tends to spread a carrier. The trapped hole's energy is taken from its orbital, as calculated in the same structure without that carrier.", "At a charge of −1, it has 6 O at 1.89 to 2.05 Å, where Ta had 6 O at 1.93 to 2.02 Å. At a charge of −2, with one unpaired electron and 97% of the atoms' spin on one Ti, it has 6 O at 2.03 to 2.08 Å, where Ta had 6 O at 1.93 to 2.02 Å. At a charge of +1, it has 6 O at 1.80 to 2.12 Å, where Ta had 6 O at 1.93 to 2.02 Å, and lies 0.3 Å off the site, and 2 O atoms have moved 0.7 Å off their sites.", "With self-interaction taken out, the study in r²SCAN traps a hole 0.95 eV from the valence-band top, at a charge of 0. Methods can differ by half an eV or more on such a carrier, even on one structure.", "In the study in r²SCAN, the last electron at a charge of −2 is bound hardly more deeply, if at all, than one that traps itself in the perfect crystal, which gains 0.84 eV with its self-interaction avoided. So it may belong or pass to the host, and that charge may not be stable. In such a compound of Ta, HSE06's gap may be too wide as well as too narrow, and the levels' depths err with it.", "Another form of this crystal is 1 meV per atom lower, so this one may be unstable to a distortion that this supercell can't hold."]}, "run_times": {"this_property": ["Our DFT code, r²SCAN single point (22 atoms, 36 k-points): 15 s on 4 vCPUs (AMD EPYC).", "Our DFT code, HSE06 single point with band energies (22 atoms, 3×3×3 k-mesh, bands at 4 k-points): 82 s on 16 vCPUs (AMD EPYC).", "Our DFT code, r²SCAN single point with band energies (22 atoms, 64 k-points, bands at 4 k-points): 20 s on 4 vCPUs (AMD EPYC).", "Our DFT code, r²SCAN DFPT Γ-point phonons, permittivity and Born charges with their ground state (22 atoms, 36 k-points, further k-points of its own for the field's response): 81 s on 16 vCPUs (AMD EPYC).", "pydefect, finite-size charge corrections, 27 runs: 2 to 3 s each on 4 vCPUs, summing to 69 s.", "Its runs, timed or not, include those on the perfect crystal, and the semilocal search for the defect's structures."]}}